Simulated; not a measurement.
{"formula": "Y3Au2Zn3", "space_group": "Cmcm", "property": "plasma frequency and Fermi velocity", "method": {"name": "r²SCAN", "program": "The DFT code and BoltzTraP2 26.3.1", "known_error": "In our tests on 28 metals, its plasma frequencies missed the measured ones by 13% in the median and were mostly too high, most of all in the magnets Fe and FeSn, at 1.7 and 2.6 times the measured."}, "notes": ["BoltzTraP2 interpolated the bands from 1910 irreducible k-points. The sums over the Fermi surface are at 300 K, without spin–orbit coupling. The plasma frequency is Drude's, unscreened. All electrons are taken to have one mean free path λ, which isn't calculated. Correlations that make electrons heavier are left out."], "structure": {"cell": {"a": 4.457, "b": 10.397, "c": 14.705}, "sites": [["Y", "4c", 0, 0.1321, 0.25], ["Y", "8f", 0, 0.4034, 0.103], ["Au", "8f", 0, 0.3025, 0.6051], ["Zn", "4c", 0, 0.847, 0.25], ["Zn", "8f", 0, 0.1068, 0.0407]], "relaxed_in": "r²SCAN", "starting_structure": "a calculated one from the Alexandria database"}, "values": {"plasma_frequency_eV": 3.1, "rms_fermi_velocity_1e5_m_per_s": 3.2, "resistivity_times_mean_free_path_1e-16_ohm_m2": 18.2, "lowest_plasma_frequency_eV": 2.51, "highest_plasma_frequency_eV": 3.93, "resistivity_times_mean_free_path_along_best_axis_1e-16_ohm_m2": 12.4, "resistivity_times_mean_free_path_along_worst_axis_1e-16_ohm_m2": 25.6}, "ground_state": {"method": "r²SCAN", "program": "dft", "energy_above_hull_meV_per_atom": 52, "magnetic_order": "none"}, "notes_on_the_results": {"notes": ["The plasma frequency is 3.93 eV along a, 2.66 along c and 2.51 along b, with a root mean square of 3.10. On their own k-mesh, these sums have 0.77 states per eV and atom at the Fermi level.", "The resistivity times λ is 12.4 × 10⁻¹⁶ Ω m² along a, 22.1 along c and 25.6 along b, with a harmonic mean of 18.2."]}, "run_times": {"this_property": ["r²SCAN single point with band energies, 10 runs (16 atoms, 180 k-points): from 10 s (bands at 60 k-points) to 61 s (bands at 955 k-points) on 16 vCPUs (AMD EPYC), summing to 7.3 min.", "BoltzTraP2, band interpolation and Boltzmann transport, 5 runs (16 atoms): from 3 s (11 bands, 60 irreducible k-points) to 25 s (12 bands, 1,910 irreducible k-points) on 4 vCPUs (AMD EPYC), summing to 41 s.", "Together these used 2.0 vCPU-hours."]}}